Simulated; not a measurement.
{"formula": "Ge", "space_group": "Fd-3m", "property": "a dopant's or impurity's charge states, levels and formation energy", "of": {"defect": "interstitial Cl"}, "series": ["Guests between the atoms in Ge (Fd-3m)", "Cl between the atoms in different crystals"], "results": {"r²SCAN": {"method": {"name": "r²SCAN supercell at one k-point, searched from several starting structures in PBEsol, corrected for its size, and set against HSE06's band edges, with the energies of the states that are stable or nearly so from a larger supercell of 128 atoms at four k-points", "program": "VASP 6.6.1 for the supercells and the alignment of the band edges, and our DFT code for the host's permittivities, gap in HSE06 and competing phases, with our own scripts for the search, the relaxations and the size correction", "known_error": "As it's run here, against 10 measured levels of interstitials (all in Si or Ge), this method was 0.08 eV off on average, or 7% of the gap (18% at worst), where guessing mid-gap is 27% off. Any that it didn't find in the gap (2) count as at its edge. That passed our mark. For impurities of all sorts it missed our pass mark in Ge, since it lacked over a fifth of the levels and it often mistook the change from one guest to another: 29 levels were 24% of the gap off on average, and mostly too high. The tests of the method as it's run here weren't blind: the calculation, and our rules for which values count, were refined after results on those cases had been seen, though nothing was fitted to them. Formation energies were checked only for 8 interstitial 3d metals in Si, and were 0.43 eV (16%) from measured ones on average, and mostly too low.", "formation_energies": "They are VASP's, all lowered by 0.05 eV, which is our DFT code's difference from it on single points at a charge of +1, each with its own elements. That is because VASP's PAW files here are lighter."}, "values": {"host_band_gap_in_HSE06_eV": 0.76, "stable_charges": [1, 0], "transition_levels": [{"charges": "+1/0", "rests_on": "a hydrogen-like model with r²SCAN's band mass", "above_valence_band_eV": 0.76, "below_conduction_band_eV": 0.0, "kind": "shallow donor"}], "formation_energy_with_fermi_level_at_valence_band_top_eV": {"+1": 2.89, "0": 3.65, "-1": 4.77}, "formation_energy_with_fermi_level_in_mid_gap_eV": 3.27, "growth_for_these_energies": {"favours_the_defect": "most", "chemical_potentials_from_elements_at_0_K_eV": {"Cl": -1.37}, "in_equilibrium_with": ["solid GeCl₄ from the Materials Project"]}}, "bader_charges": {"method": "Bader's partition of r²SCAN's density in our DFT code, on VASP's structures and spins, in units of e. They are usually much smaller than formal charges.", "by_the_cell's_charge": {"+1": {"guest": -0.64, "nearest_neighbours": [{"element": "Ge", "count": 2, "mean_charge": 0.26, "in_the_perfect_crystal": 0.0}]}}}, "second_code": {"method": "Our DFT code repeated the stable states in r²SCAN as single points on VASP's structures and spins, with its own PAW files and its own energies of the elements. It then searched each for a lower electronic state, with the spin free and the atoms held. The structures, the band edges, any change in a larger supercell and any hydrogen-like estimate are taken from the first calculation, so those aren't checked.", "formation_energy_from_the_elements_in_mid_gap": {"VASP_eV": 1.95, "dft_eV": 1.9, "difference_as_percent": -2.5}, "search_by_charge": {"+1": "It found no state more than 0.05 eV lower."}}}, "HSE06": {"method": {"name": "HSE06 supercell at one k-point, with the atoms relaxed from where r²SCAN left them after a search in PBEsol, and corrected for its size, with r²SCAN's changes of energy in a larger supercell of 128 atoms at four k-points", "program": "Our DFT code, after the semilocal runs in VASP 6.6.1, with our own scripts for the search, the relaxations and the size correction", "known_error": "As it's run here, against 9 measured levels of interstitials (all in Si or Ge), this method was 0.13 eV off on average, or 12% of the gap (28% at worst), where guessing mid-gap is 26% off. Any that it didn't find in the gap (2) count as at its edge. That missed our pass mark, since it lacked over a fifth of the levels. It gave no value for 1 more. For impurities of all sorts it missed our pass mark in Ge, since it lacked over a fifth of the levels and it often mistook the change from one guest to another: 30 levels were 24% of the gap off on average, and mostly too high. The tests of the method as it's run here weren't blind: the calculation, and our rules for which values count, were refined after results on those cases had been seen, though nothing was fitted to them."}, "values": {"host_band_gap_eV": 0.76, "stable_charges": [1, 0], "transition_levels": [{"charges": "+1/0", "rests_on": "a hydrogen-like model with r²SCAN's band mass", "above_valence_band_eV": 0.76, "below_conduction_band_eV": 0.0, "kind": "shallow donor"}]}}, "DD-RSH-CAM": {"method": {"name": "DD-RSH-CAM supercell at one k-point, with the atoms relaxed from where r²SCAN left them after a search in PBEsol, and corrected for its size, with r²SCAN's changes of energy in a larger supercell of 128 atoms at four k-points", "program": "Our DFT code, after the semilocal runs in VASP 6.6.1, with our own scripts for the search, the relaxations and the size correction", "known_error": "As it's run here, against 9 measured levels of interstitials (all in Si or Ge), this method was 0.23 eV off on average, or 20% of the gap (54% at worst), and mostly too high, where guessing mid-gap is 26% off. Any that it didn't find in the gap (2) count as at its edge. That missed our pass mark, since it lacked over a fifth of the levels. It gave no value for 1 more. For impurities of all sorts it missed our pass mark in Ge, since it lacked over a fifth of the levels and it often mistook the change from one guest to another: 30 levels were 23% of the gap off on average, and mostly too high. The tests of the method as it's run here weren't blind: the calculation, and our rules for which values count, were refined after results on those cases had been seen, though nothing was fitted to them."}, "values": {"host_band_gap_eV": 0.71, "stable_charges": [1, 0], "transition_levels": [{"charges": "+1/0", "rests_on": "a hydrogen-like model with r²SCAN's band mass", "above_valence_band_eV": 0.71, "below_conduction_band_eV": 0.0, "kind": "shallow donor"}]}}}, "agreement": "The functionals r²SCAN, HSE06 and DD-RSH-CAM agree that this defect can turn positive (a donor level), and that it is stable at a charge of +1 and 0. A level counts here however deep it is, and needn't dope the crystal. The one level that can be compared is (+1/0): r²SCAN, HSE06 and DD-RSH-CAM make it shallow by the same hydrogen-like model, and differ by under 1% of the gap. These results aren't independent: the hybrids start from r²SCAN's structures and spins, or from each other's, and try no other charge, and r²SCAN takes HSE06's band edges.", "formation_energy_from_the_elements_in_mid_gap": {"about": "The guest comes from its element at 0 K, and any atom that it replaces returns to its own, so no compound limits their chemical potentials. The Fermi level is in the middle of HSE06's gap, and each method has its own lowest charge there. The elements have r²SCAN's structures and magnetic orders in each method, but for weak moments and moves worth under 0.05 eV, and any change that r²SCAN found in a larger supercell is added in each. Unless it's noted otherwise, the r²SCAN and rev-vdW-DF2 values are VASP's, shifted by our DFT code's difference from it on single points in r²SCAN. The HSE06 value comes from the same code and supercells as its levels, with no dispersion forces. The rev-vdW-DF2 value comes from single points in VASP on r²SCAN's structures and spins, at each charge within 0.5 eV of the lowest in r²SCAN. HSE06's and rev-vdW-DF2's formation energies haven't been checked against measurements.", "r²SCAN": {"program": "VASP, shifted towards our DFT code", "charge": 1, "energy_eV": 1.9}, "HSE06": {"program": "our DFT code", "charge": 1, "energy_eV": 2.02, "by_charge_with_fermi_level_at_valence_band_top_eV": {"+1": 1.64}}, "rev-vdW-DF2": {"program": "VASP, shifted towards our DFT code", "charge": 1, "energy_eV": 1.61}, "agreement": {"on_the_sign": "they agree", "spread_eV": 0.41, "spread_as_percent_of_the_mean_size": 22}}, "explaining_quantities": {"about": "These are for the first supercell, and the charges that came out stable, except those whose energy is only an estimate. Each functional relaxes from the last one's structure, and stops once it's predicted to gain under 8 meV more (16 in r²SCAN, after its first step), so distances may be a few hundredths of an Å off its own minimum, or still the last one's. One k-point can split bonds that should be equal, by as much as 6% for a soft centre in a narrow gap, and so a splitting of that size doesn't show a real distortion. A guest's move off its site may be false too. Orbitals are Kohn–Sham ones at the supercell's one k-point, which misses the band edges, and count from that functional's own valence-band top with no correction for the cell's charge, so they aren't transition levels. The nearest atoms needn't all be bonded.", "host_band_edges_on_r²SCAN's_structure_with_the_mean_potentials_aligned": {"r²SCAN": {"valence_band_top_eV": 0.0, "conduction_band_bottom_eV": 0.39}, "HSE06": {"valence_band_top_eV": -0.14, "conduction_band_bottom_eV": 0.62}}, "host_static_permittivity_in_r²SCAN_principal_values": [17.6, 17.6, 17.6], "r²SCAN": {"moments_and_shares": "within VASP's atomic spheres", "by_charge": {"+1": {"nearest_atoms_Å": {"Ge": [2.25, 2.31, 2.79, 3.09]}, "largest_move_of_a_host_atom_Å": 0.79, "the_cell's_moment_μB": 0, "highest_filled_orbital": {"eV": -0.36, "percent_on_the_guest": 1}, "lowest_empty_orbital": {"eV": 1.0, "percent_on_the_guest": 0}}}}, "HSE06": {"moments_and_shares": "Hirshfeld's and Voronoi's, in our DFT code", "by_charge": {"+1": {"nearest_atoms_Å": {"Ge": [2.24, 2.29, 2.8, 3.08]}, "largest_move_of_a_host_atom_Å": 0.79, "the_cell's_moment_μB": 0, "highest_filled_orbital": {"eV": -0.43, "percent_on_the_guest": 1}, "lowest_empty_orbital": {"eV": 1.38, "percent_on_the_guest": 1}}}}, "DD-RSH-CAM": {"moments_and_shares": "Hirshfeld's and Voronoi's, in our DFT code", "by_charge": {"+1": {"nearest_atoms_Å": {"Ge": [2.24, 2.29, 2.8, 3.08]}, "largest_move_of_a_host_atom_Å": 0.78, "the_cell's_moment_μB": 0, "highest_filled_orbital": {"eV": -0.4, "percent_on_the_guest": 1}, "lowest_empty_orbital": {"eV": 1.27, "percent_on_the_guest": 1}}}}}, "structure": {"host": {"relaxed_in": "r²SCAN", "relaxed_by": "our DFT code", "origin_choice": 2, "cell": {"a": 5.676}, "sites": [["Ge", "8a", 0.125, 0.125, 0.125]], "starting_structure": "a measured one from the Crystallography Open Database"}, "defect_in_r²SCAN": {"supercell_vectors_Å": [[8.515, -8.515, 0.0], [8.515, 0.0, 8.515], [0.0, -8.515, 8.515]], "the_16_nearest_atoms_from_the_guest_by_charge_Å": {"+1": [["Ge", -0.72, 0.76, 1.99], ["Ge", 1.64, -1.61, -0.24], ["Ge", -1.95, 1.98, 0.2], ["Ge", -0.22, -2.74, -1.41], ["Ge", 2.77, 0.25, -1.4], ["Ge", -1.63, -1.12, -2.63], ["Ge", 1.16, 1.66, -2.63], ["Ge", -3.1, 0.31, -1.24], ["Ge", -0.28, 3.13, -1.24], ["Ge", -1.72, -1.18, 3.01], ["Ge", 1.21, 1.76, 3.01], ["Ge", 2.54, -2.52, 1.75], ["Ge", -0.25, 0.28, -4.09], ["Ge", -3.11, -2.54, 1.52], ["Ge", -1.66, -3.98, 0.14], ["Ge", 2.58, 3.14, 1.51]]}}}, "notes": {"on all the methods": ["Charges from +1 to −1 were calculated, in a supercell of 54 atoms whose images lie 12.0 Å apart. There, at one mean-value k-point, away from Γ, VASP relaxed 34 defect structures with PBEsol, and then, with r²SCAN, the best at each charge that the defect held. A relaxation stops, often at its first step in the second functional, once it is predicted to gain under 4 meV more in the first or 8 meV in the second (16 after its first step), and that gain is counted. One that runs out of steps may have up to 50 meV left. The size correction (after Kumagai and Oba) uses a static permittivity of 17.6. Across a direct gap of only 0.35 eV that permittivity may be too large, and so the correction too small. Of the structures in PBEsol, 24 began from random places, at charges of +1 and −1, and three of these came to no usable end. Where PBEsol left other forms near the best there, the lowest few were relaxed in r²SCAN too. That stage, with its finds carried to nearby charges, lowered the first supercell's own state by 0.54 eV at −1. Since the first supercell's size can decide between close structures, one more of them, at a charge of +1, was relaxed in r²SCAN in a larger one too. No clearly lower state came of that.", "Only its likeliest places and some random ones were calculated, so a lower one may have been missed.", "A guest that takes a host atom's site, and leaves that atom between the others, can count as this defect too, but the search often misses such forms. The values aren't compared with those of the two as separate defects, which may cost less.", "At a charge of −1 the larger supercell changed the energy by far more than is usual, so the two cells may have relaxed to different structures, and the energies and levels there are less sure.", "With so narrow a gap in r²SCAN the bands are far from parabolic, so the band mass is rough, and so is a shallow level's depth.", "Only the nearest neighbours are listed, so longer bonds may be left out.", "Every value leaves out spin–orbit coupling, which in r²SCAN narrows the host's gap by 0.09 eV (26%).", "The host was relaxed with its symmetry kept. On a coarser k-mesh that both codes took, VASP's gap with the supercell's PAW files differs from our DFT code's in HSE06 by −0.033 eV (−4.3%), and in DD-RSH-CAM by −0.028 eV (−4.0%).", "DD-RSH-CAM's share of exact exchange comes from the electronic permittivity in r²SCAN, and wasn't made self-consistent. Fitted to the screening in the random-phase approximation on r²SCAN's bands, its inverse range is 1.20 Å⁻¹.", "On r²SCAN's lattice Ge's conduction-band bottom lies at Γ in r²SCAN, and in HSE06 the valleys at Γ and L are level to within 0.01 eV. A shallow donor's estimate takes the mass at Γ, which is much lighter, so it is too shallow.", "The search can still miss a lower structure. In 91 settled defects of a random sample, twelve further random starting structures at each charge that they held lowered the least energy at some Fermi level by over 0.1 eV in 11, in r²SCAN's first supercell. The median of those falls was 0.4 eV (17% of the gap), and the largest 1.9 eV. Counting unstable charges too, 27 of 424 states fell by over 0.1 eV. This record's values include no such further random structures.", "To scale any error here, 0.1 eV is 13% of this crystal's gap in HSE06. The tests and other runs of ours that the methods' notes cite mostly used earlier builds of the programs."], "on r²SCAN": ["Aligned by the mean electrostatic potential, HSE06's valence-band top lies 0.14 eV below r²SCAN's, and its conduction-band bottom 0.23 eV above r²SCAN's, whose gap is 0.39 eV with the supercell's settings. Unless it is said below, a deep level stays put while those edges move, so its depth changes by that edge's shift.", "With r²SCAN, VASP also relaxed the states that are stable or nearly so in a larger supercell, of 128 atoms whose images lie 16.1 Å apart, and corrected them likewise. That changed their energies by +0.34 eV at +1 and +0.81 eV at −1. In that cell they and the perfect crystal were last relaxed with four k-points in place of one, which by itself changed their energies by up to 0.37 eV. The results include those changes, while the structures are the first cell's. Any other charge takes the change of the nearest one that was repeated. Counting from the valence-band top, the first cell alone gave (+1/−1) at 0.70 eV. A still larger cell might move the formation energy by up to as much again, either way.", "The level (+1/0) is shallow: no deeper state of its electron was found by a search that began in PBEsol, and a hydrogen-like model with a calculated band mass of 0.047 free-electron masses binds it by under 0.01 eV. No negative state was found to be stable in the gap (though the crossing (+1/−1) lies only 0.18 eV inside the conduction band).", "At a charge of +1, it has 2 Ge at 2.25 to 2.31 Å, and 2 Ge atoms have moved 0.8 Å away from it.", "At a charge of −1 it or the atoms near it can rearrange, but the best such structure that was found misses being stable by 0.36 eV where it comes nearest: it has 2 Ge at 2.26 to 2.59 Å, and 3 Ge atoms have moved 0.9 to 1.2 Å off their sites.", "From its element at 0 K, whatever else that would form, it costs 1.37 eV less.", "Cl₂ is taken as no richer than at 1000 K and 1 bar, and all else is at 0 K.", "The chemical potentials rest on energies at 0 K in r²SCAN, by our DFT code, of the elements, the host and any competing phases, each relaxed within its symmetry and searched for lower magnetic states in small cells. Those phases were picked from lists of known and predicted crystals by earlier calculations and learned potentials' estimates, so one may have been missed. Unmeasured cells that seem to be only the host with a little of the guest weren't counted.", "The potentials depend on a compound that is made of molecules, and is counted as a solid at 0 K. If it's a gas in a real growth, the defect's cost could differ by an eV or more."], "on HSE06": ["Our DFT code then relaxed the perfect cell and three of the defect's structures in HSE06, on the same lattice. The perfect cell's atoms hardly moved. The valence-band top is the perfect cell's highest level, moved by HSE06's step from its k-point to the true top, and the gap of 0.8 eV is HSE06's by our DFT code.", "At each structure's end our DFT code searched for a lower electronic state, with the net spin free. The atoms were held in that search, so it can miss a state that is lower only once they have moved. For the states that count it found none more than 0.03 eV lower.", "With r²SCAN, VASP also relaxed the states that are stable or nearly so in a larger supercell, of 128 atoms whose images lie 16.1 Å apart, and corrected them likewise. That changed their energies by +0.34 eV at +1 and +0.81 eV at −1. In that cell they and the perfect crystal were last relaxed with four k-points in place of one, which by itself changed their energies by up to 0.37 eV. HSE06 wasn't run in that cell, and its energies at those charges are given the same changes. Any other charge takes the change of the nearest one that was repeated.", "As the Fermi level rises through the gap, the defect's charge goes from +1 to 0. (+1/0) is shallow: no deeper state of its electron was found, and a hydrogen-like model with a calculated band mass of 0.047 free-electron masses binds it by under 0.01 eV. No negative state was found to be stable in the gap (though the crossing (+1/−1) lies only 0.23 eV inside the conduction band).", "Counting from the valence-band top, the study from r²SCAN's energies, in the same gap, has (+1/0) shallow, under 0.01 eV from the conduction-band bottom by a hydrogen-like model.", "At a charge of +1, it has 2 Ge at 2.24 to 2.29 Å, and 2 Ge atoms have moved 0.8 Å away from it.", "At a charge of −1 it can rearrange, but the best such structure that was found misses being stable by 0.46 eV where it comes nearest: it has 2 Ge at 2.24 to 2.59 Å, and 3 Ge atoms have moved 1.0 to 1.2 Å off their sites.", "The defect's own relaxation in HSE06 gained 0.01 eV at +1, 0.17 eV at 0 and 0.01 eV at −1.", "A shallow level's depth isn't the hybrid's own, since the model takes the mass and permittivity that the study in r²SCAN used."], "on DD-RSH-CAM": ["Our DFT code then relaxed the perfect cell and three of the defect's structures in DD-RSH-CAM, on the same lattice. The perfect cell's atoms hardly moved. The valence-band top is the perfect cell's highest level, moved by DD-RSH-CAM's step from its k-point to the true top, and the gap of 0.7 eV is DD-RSH-CAM's by our DFT code. DD-RSH-CAM's share of exact exchange falls from 100% at short range to 6% at long range, which is the inverse of the crystal's electronic permittivity, and is half way between at 0.4 Å.", "At each structure's end our DFT code searched for a lower electronic state, with the net spin free. The atoms were held in that search, so it can miss a state that is lower only once they have moved. For the states that count it found none more than 0.03 eV lower.", "With r²SCAN, VASP also relaxed the states that are stable or nearly so in a larger supercell, of 128 atoms whose images lie 16.1 Å apart, and corrected them likewise. That changed their energies by +0.34 eV at +1 and +0.81 eV at −1. In that cell they and the perfect crystal were last relaxed with four k-points in place of one, which by itself changed their energies by up to 0.37 eV. DD-RSH-CAM wasn't run in that cell, and its energies at those charges are given the same changes. Any other charge takes the change of the nearest one that was repeated.", "As the Fermi level rises through the gap, the defect's charge goes from +1 to 0. (+1/0) is shallow: no deeper state of its electron was found, and a hydrogen-like model with a calculated band mass of 0.047 free-electron masses binds it by under 0.01 eV. No negative state was found to be stable in the gap (though the crossing (+1/−1) lies only 0.17 eV inside the conduction band).", "Counting from the valence-band top, the study from r²SCAN's energies, in HSE06's gap of 0.8 eV, has (+1/0) shallow, under 0.01 eV from the conduction-band bottom by a hydrogen-like model.", "At a charge of +1, it has 2 Ge at 2.24 to 2.29 Å, and 2 Ge atoms have moved 0.8 Å away from it.", "At a charge of −1 it can rearrange, but the best such structure that was found misses being stable by 0.34 eV where it comes nearest: it has 2 Ge at 2.24 to 2.59 Å, and 3 Ge atoms have moved 0.9 to 1.2 Å off their sites.", "The defect's own relaxation in DD-RSH-CAM gained 0.01 eV at +1, 0.14 eV at 0 and 0.02 eV at −1.", "A shallow level's depth isn't the hybrid's own, since the model takes the mass and permittivity that the study in r²SCAN used."]}, "run_times": ["HSE06 single point, with a search for lower states, in our DFT code (54 atoms): 13 s on one H100.", "HSE06 relaxation, with a search for lower states, in our DFT code (54 atoms): 10 s on one H100.", "HSE06 band edges of the host in our DFT code (2 atoms): 6 s on 16 vCPUs (AMD EPYC).", "HSE06 relaxation, with a search for lower states, in our DFT code, 3 runs (55 atoms): 363 to 1,214 s each on 8 vCPUs (AMD EPYC, Intel Xeon).", "DD-RSH-CAM single point, with a search for lower states, in our DFT code (54 atoms): 25 s on one H100.", "DD-RSH-CAM relaxation, with a search for lower states, in our DFT code, 3 runs (54 to 55 atoms): 16 to 35 s each on one H200.", "DD-RSH-CAM band edges of the host in our DFT code (2 atoms): 6 s on 16 vCPUs (AMD EPYC).", "DD-RSH-CAM relaxation, with a search for lower states, in our DFT code (55 atoms): 584 s on 8 vCPUs (Intel Xeon).", "HSE06 single point of a reference in our DFT code (2 atoms): 5 s on 8 vCPUs (AMD EPYC).", "r²SCAN single point, with a search for lower states, in our DFT code, 2 runs (54 to 55 atoms): 27 to 50 s each on 8 vCPUs (AMD EPYC).", "r²SCAN single point of a reference in our DFT code (2 atoms): 4 s on 8 vCPUs (AMD EPYC)."]}